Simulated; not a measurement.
{"material": "amorphous Si₆₂Al₃₁B₇ oxide", "nominal_atomic_percent": {"Al": 11.03, "B": 2.49, "O": 64.41, "Si": 22.06}, "how_its_cells_were_made": "The learned potential PET-MAD-S 1.6 cooled 6 melts of about 101 atoms (starting temperature 3900 to 4500 K) at 110 to 120 K/ps, with its pressure corrected to DFT's, to 45% of their starting temperature, and then to 300 K in a few ps. VASP, in r²SCAN+rVV10 without spin, then relaxed each glass's atoms and volume at 0 K. Springs kept the hot anions from pairing. So fast a quench leaves more disorder than a real glass has, and the composition may really crystallise or unmix.", "cell": "Number 2 of 6. One cell's values scatter about the glass's.", "atoms_in_the_cell": {"Al": 12, "B": 2, "O": 67, "Si": 23}, "structure": {"method": "A learned potential's quench, last relaxed in r²SCAN+rVV10 by our DFT code.", "cubic_cell_side_angstrom": 11.657, "positions_angstrom": {"Al": [[2.57, 0.76, 9.61], [3.14, 3.13, 11.18], [5.97, 3.05, 3.22], [5.14, 9.14, 8.01], [1.03, 6.63, 6.93], [9.9, 4.5, 0.67], [7.62, 8.91, 9.94], [1.26, 3.69, 8.52], [7.42, 11.06, 8.45], [9.86, 0.19, 1.89], [10.63, 8.12, 3.83], [9.04, 6.85, 1.9]], "B": [[10.33, 9.27, 1.12], [6.5, 7.36, 0.5]], "O": [[10.49, 0.88, 8.55], [5.63, 6.36, 0.39], [11.61, 1.2, 1.8], [9.38, 6.78, 3.77], [1.97, 11.01, 1.68], [3.62, 0.75, 8.09], [11.21, 10.09, 7.87], [3.44, 0.7, 5.44], [8.73, 4.46, 4.95], [9.66, 0.2, 3.58], [10.38, 9.53, 4.74], [3.84, 9.57, 0.49], [2.32, 6.89, 10.55], [2.29, 4.16, 9.96], [6.31, 8.52, 11.23], [4.05, 5.21, 6.52], [4.59, 9.66, 9.63], [6.87, 9.36, 8.41], [10.78, 10.47, 1.41], [7.98, 10.72, 10.19], [0.45, 7.2, 3.83], [8.69, 7.57, 9.82], [4.53, 10.28, 6.83], [9.84, 6.28, 0.25], [3.18, 3.32, 4.74], [1.82, 5.53, 5.42], [1.3, 8.98, 0.09], [2.29, 11.2, 10.72], [7.54, 2.39, 3.79], [2.1, 3.45, 7.06], [11.23, 3.49, 8.95], [6.03, 4.13, 4.65], [3.97, 4.33, 0.36], [6.13, 4.06, 1.83], [10.17, 8.28, 2.08], [1.29, 1.78, 9.08], [1.88, 2.22, 0.26], [8.87, 3.53, 11.42], [2.14, 1.48, 3.25], [10.81, 0.2, 5.98], [11.42, 3.75, 0.9], [5.31, 2.94, 8.14], [8.42, 0.17, 0.96], [6.31, 4.12, 10.9], [1.59, 9.04, 9.14], [1.95, 10.83, 7.17], [7.14, 1.6, 10.88], [4.2, 5.71, 9.08], [11.16, 4.72, 3.94], [0.52, 11.2, 3.86], [9.92, 8.92, 11.52], [6.41, 5.21, 7.69], [5.0, 7.52, 7.45], [7.55, 7.45, 1.31], [7.81, 3.31, 9.02], [5.92, 11.06, 11.64], [8.74, 11.1, 7.4], [11.11, 1.64, 10.98], [1.56, 5.73, 8.31], [4.73, 1.82, 3.3], [7.45, 2.94, 6.55], [3.99, 1.83, 10.16], [6.13, 0.51, 8.65], [11.45, 7.37, 10.11], [9.16, 4.99, 2.22], [1.31, 8.29, 6.75], [11.23, 6.19, 6.12]], "Si": [[2.34, 10.22, 0.33], [1.07, 9.56, 7.69], [7.45, 3.44, 5.0], [10.69, 11.1, 4.54], [1.18, 0.35, 2.65], [2.86, 4.3, 5.94], [4.96, 5.95, 7.63], [5.08, 9.75, 11.14], [0.31, 2.29, 0.56], [7.57, 3.15, 10.61], [2.68, 5.71, 9.54], [11.31, 1.94, 9.4], [6.78, 3.64, 7.82], [10.3, 11.38, 7.43], [1.23, 8.09, 10.39], [3.42, 1.8, 4.19], [7.4, 0.09, 11.41], [3.41, 11.39, 6.73], [4.94, 1.54, 8.78], [5.52, 4.71, 0.53], [9.97, 7.47, 10.77], [0.34, 5.87, 4.71], [9.59, 5.13, 3.82]]}}, "density": {"method": "The volume that VASP's r²SCAN+rVV10 gave after the learned potential's quench.", "known_error": "It was 4% from the measured density (root mean square) in 45 oxide glasses and dense films.", "g_per_cm3": 2.16}, "thermal_conductivity": {"method": "Calculated by the harmonic theory of Allen and Feldman, in r²SCAN+rVV10 without spin, by our plane-wave PAW DFT code. That relaxed the cell's atoms again at its volume, to 0.003 eV/Å, and found its force constants by perturbation theory, at 500 eV and Γ. They were interpolated to 4×4×4 wavevectors, with the long-ranged forces of the Born charges. A mode's diffusivity sums its couplings to the others by the heat flux, and we gave that sum's delta function a Gaussian's standard deviation of 1.5 meV, which is four spacings of the lower half of the modes. The modes have Bose–Einstein statistics, and the structure is frozen at every temperature. Anharmonicity, the long free paths of sound waves, any electrons' heat and a film's interfaces are left out.", "known_error": "It usually reads low, and it failed its check on films. For about 55 bulk oxide glasses at room temperature, it gave a median 0.8 of the measured value, and 0.65 to 1.1 for eight in ten. About a quarter of those were measured as diffusivities, which we multiplied by our own heat capacities. For 19 oxide and nitride films the median was 0.8 too, but that range was 0.5 to 1.6, and it predicted the changes between one laboratory's films no better than assuming none. In–Zn and In–Ga–Zn oxides read 0.45 to 0.75, and no oxide of Hf or Zr could be checked. Other temperatures are nearly unchecked, and the cold values can be much lower still, as Si₃N₄'s was at 100 K.", "at_300_k_w_per_m_k": 0.818, "along_x_y_and_z_at_300_k_w_per_m_k": [0.749, 0.901, 0.805], "by_temperature_w_per_m_k": {"100 K": 0.404, "150 K": 0.564, "200 K": 0.676, "250 K": 0.757, "300 K": 0.818, "400 K": 0.902, "500 K": 0.954, "600 K": 0.988}}, "dielectric_response": {"method": "Perturbation theory in r²SCAN+rVV10 by our DFT code, on a shifted 2×2×2 mesh, with the ions' part from the harmonic modes at Γ. One soft mode can dominate that part in a cell.", "known_error": "These weren't themselves checked against measurements. In 356 oxide cells both constants were a median 2% above those of a method in VASP, whose static constant erred by about 25% against measured oxides. That one was 1.6 to 1.8 times too high for five of nine films with much La or Zr, and only 0.4 to 0.6 of the four highest measured constants, those of Nb₂O₅, SrTa₂O₆, LaLuO₃ and a bismuth borate.", "electronic_dielectric_constant": 2.14, "static_dielectric_constant": 4.16, "mean_born_charges_e": {"Al": 2.58, "B": 2.21, "O": -1.6, "Si": 3.12}}, "run_times": ["r²SCAN+rVV10 relaxation, perturbation theory with a field and Allen–Feldman sums in our DFT code (104 atoms): 856 s on 16 vCPUs (AMD EPYC)."]}